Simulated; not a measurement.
{"formula": "CaAu2Zn2In", "space_group": "P-3m1", "property": "electric field gradients and quadrupole couplings", "method": {"name": "r²SCAN", "program": "dft", "known_error": "These runs use's own PAW data, which differ from the ground state's."}, "notes": ["The gradients are for atoms at rest. Vzz is the tensor's principal value of largest size. A coupling is the size of eQVzz/h, for the isotope's tabulated quadrupole moment Q (Stone, IAEA, INDC(NDS)-0833, 2021).", "Spin–orbit coupling is left out, which can move the gradients at and beside Au and In. In our tests it moved some heavy elements' by next to nothing, and Bi's in Bi₂Se₃ by over half."], "caution": "Some of these results are doubtful; see the notes after them.", "structure": {"cell": {"a": 4.48, "c": 6.912}, "sites": [["Ca", "1a", 0, 0, 0], ["Au", "2d", "1/3", "2/3", 0.2807], ["Zn", "2d", "1/3", "2/3", 0.7209], ["In", "1b", 0, 0, 0.5]], "relaxed_in": "r²SCAN", "starting_structure": "a calculated one from the Alexandria database"}, "values": {"sites": {"Ca": {"Vzz_1e21_V_per_m2": -0.31, "asymmetry": 0.0, "isotope": "43Ca", "quadrupole_coupling_size_MHz": 0.307, "highest_NQR_line_MHz": 0.066}, "Au": {"Vzz_1e21_V_per_m2": 19.0, "asymmetry": 0.0, "Vzz_axis": "along c", "isotope": "197Au", "quadrupole_coupling_size_MHz": 251, "highest_NQR_line_MHz": 126}, "Zn": {"Vzz_1e21_V_per_m2": 7.45, "asymmetry": 0.0, "isotope": "67Zn", "quadrupole_coupling_size_MHz": 22.0, "highest_NQR_line_MHz": 6.59}, "In": {"Vzz_1e21_V_per_m2": null}}}, "ground_state": {"method": "r²SCAN", "program": "dft", "energy_above_hull_meV_per_atom": 42, "magnetic_order": "none"}, "notes_on_the_results": {"notes": ["In 10²¹ V/m², Vzz comes out as +0.7 (asymmetry 0.00) at In. That isn't given as a value, since it changes much with the k-points.", "By Löwdin's projections in the DFT code, Au's d orbitals hold 9.70 electrons, and dxy + dx²−y² − (dxz + dyz)/2 − dz² is −0.05, with z along the axis of Vzz. These counts move charge from anions to cations, so they compare only between sites with like neighbours, and to about 0.03 electron. A positive imbalance makes Vzz more positive, but uneven p orbitals, which aren't counted, often outweigh it.", "The gradient at Au is less sure than the known error says. Those of linear gold(I) were 11 to 38% too small, and those of square-planar gold(III) up to 1.9 mm/s off, most of all where the measured one is near zero.", "At Ca and Zn, a coarser mesh of k-points may change the gradient by up to a quarter, or by 0.04 × 10²¹ V/m² where it is small."]}, "run_times": {"this_property": ["r²SCAN single point with electric field gradients (6 atoms, 3,600 k-points): 56 s on 4 vCPUs (Intel Xeon).", "r²SCAN single point with electric field gradients on a coarser k-mesh as a check (6 atoms, 1,728 k-points): 41 s on 4 vCPUs (Intel Xeon).", "r²SCAN single point (6 atoms, 847 k-points): 15 s on 4 vCPUs (AMD EPYC).", "Together these used 7.5 vCPU-minutes."]}}